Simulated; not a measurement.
{"material": "amorphous Zr₅₀N₄₀Ta₁₀", "nominal_atomic_percent": {"N": 40.0, "Ta": 10.0, "Zr": 50.0}, "how_its_cells_were_made": "The learned potential PET-MAD-S 1.6 cooled 6 melts of about 100 atoms (starting temperature 3900 to 4500 K) at 90 to 810 K/ps, with its pressure corrected to DFT's, to 45% of their starting temperature, and then to 300 K in a few ps. VASP, in r²SCAN at one k-point, without spin, then relaxed each glass's atoms and volume at 0 K. Springs keep nitrogen atoms from pairing while a cell is hot, so a real melt might lose that nitrogen as gas. So fast a quench leaves more disorder than a real glass has, and the composition may really crystallise or unmix.", "cell": "Number 1 of 6. One cell's values scatter about the glass's.", "atoms_in_the_cell": {"N": 40, "Ta": 10, "Zr": 50}, "structure": {"method": "A learned potential's quench, relaxed in r²SCAN by VASP.", "cubic_cell_side_angstrom": 11.444, "positions_angstrom": {"N": [[3.88, 10.2, 11.36], [5.79, 2.06, 8.7], [9.69, 0.49, 9.01], [8.2, 6.49, 3.59], [11.36, 6.66, 2.92], [5.55, 7.86, 10.14], [9.08, 8.42, 9.88], [2.98, 6.86, 2.07], [2.88, 4.53, 11.22], [0.2, 10.53, 3.35], [6.23, 0.92, 6.09], [0.02, 6.45, 8.69], [10.88, 6.06, 0.04], [0.55, 3.8, 1.62], [0.43, 2.2, 6.99], [2.62, 1.45, 0.87], [0.61, 3.78, 9.24], [3.09, 7.24, 7.87], [10.2, 8.52, 6.64], [7.19, 3.71, 5.39], [2.22, 4.37, 4.21], [2.23, 7.36, 10.85], [6.01, 8.39, 4.91], [4.72, 4.45, 5.1], [5.78, 5.06, 10.2], [0.86, 6.29, 5.7], [3.75, 10.61, 5.8], [6.85, 2.21, 0.1], [0.22, 2.38, 3.98], [7.79, 7.73, 1.1], [9.48, 0.34, 1.42], [0.16, 9.68, 0.37], [10.06, 4.76, 5.43], [7.87, 2.49, 2.87], [3.43, 1.73, 6.68], [3.72, 4.46, 8.03], [7.66, 10.96, 3.85], [7.29, 10.61, 11.17], [8.1, 6.65, 6.45], [8.44, 5.32, 9.09]], "Ta": [[6.67, 6.08, 2.13], [7.75, 3.66, 1.19], [5.93, 3.34, 3.68], [7.68, 1.45, 4.69], [11.15, 9.82, 5.33], [2.97, 0.43, 10.53], [10.67, 2.17, 8.58], [9.61, 10.95, 3.27], [2.5, 8.7, 1.05], [11.33, 8.7, 2.33]], "Zr": [[7.02, 9.36, 9.23], [9.08, 9.51, 0.39], [5.44, 3.18, 6.74], [8.97, 1.23, 10.95], [5.82, 9.03, 0.57], [1.94, 11.14, 6.97], [10.52, 1.46, 5.49], [2.04, 2.61, 2.61], [7.24, 3.54, 9.61], [3.56, 8.77, 9.59], [7.74, 8.67, 3.19], [7.19, 0.55, 1.81], [4.8, 0.19, 7.57], [3.98, 11.34, 1.8], [4.7, 2.8, 1.05], [11.44, 7.88, 10.53], [6.3, 6.13, 5.23], [4.14, 1.24, 4.67], [3.87, 5.12, 3.15], [3.06, 5.46, 6.16], [2.21, 2.6, 8.22], [7.76, 0.97, 7.81], [7.36, 6.58, 10.66], [1.33, 5.78, 1.04], [9.35, 7.06, 8.21], [9.92, 6.98, 5.01], [10.3, 2.46, 2.21], [4.32, 3.57, 9.79], [1.83, 2.67, 5.41], [0.39, 11.01, 9.96], [0.97, 7.84, 7.22], [0.09, 4.76, 7.11], [9.57, 6.39, 1.65], [1.28, 2.86, 11.15], [4.16, 8.51, 6.35], [7.74, 8.73, 6.32], [1.76, 7.28, 3.97], [5.76, 10.56, 4.69], [8.49, 4.38, 6.96], [4.27, 6.25, 0.1], [4.62, 8.0, 3.17], [10.2, 4.68, 10.12], [0.68, 0.01, 1.48], [8.59, 4.37, 3.91], [0.16, 4.73, 3.87], [5.85, 0.67, 10.4], [9.91, 9.99, 8.28], [2.09, 5.71, 9.27], [2.33, 10.24, 4.02], [5.14, 6.31, 8.44]]}}, "density": {"method": "The volume that VASP's r²SCAN gave after the learned potential's quench.", "known_error": "Against 31 measured amorphous metals it was 3% high on average, and its root-mean-square error in a change was 9%.", "g_per_cm3": 7.68}, "resistivity": {"method": "Calculated by the Kubo–Greenwood formula, in r²SCAN without spin, by our plane-wave PAW DFT code, at 500 eV on a shifted 3×3×3 mesh. The formula's delta function is broadened to a half-width of 0.1 eV at 1/e of its height. The conductivity is averaged over the axes. The structure is VASP's relaxed one, with no thermal motion, so the temperature enters only by the Fermi function. Spin–orbit coupling, localisation beyond the cell, and a real sample's impurities, voids and surfaces are left out.", "known_error": "It narrowly missed our bar on 93 measured amorphous metals with under 40% of Mn, Fe and Co. It was about 10% low on average, and the root-mean-square error of the logarithm was 26% (32% among films), against 53% for one constant. By a split made afterwards, the 71 that are based on transition metals give 21% against 28%, with 83% of clearly different pairs in the right order, where our bar is 85%. All ten that measure over 300 µΩ cm came out at 0.4 to 0.7 of that. Only one of the 93 held nitrogen, and none was a boride or phosphide of an early transition metal.", "at_300_k_microohm_cm": 266.0, "at_other_broadenings_microohm_cm": {"0.05 eV": 275.0, "0.2 eV": 263.0, "0.4 eV": 250.0}, "notes_on_the_results": {"cautions": ["The ten checked alloys that were calculated at over 200 µΩ cm came out at 0.5 to 1.4 of their measured values, and mostly too low."]}}, "density_of_states": {"method": "Our sums over the same levels, in r²SCAN without spin, by our plane-wave PAW DFT code, each broadened by exp(−x²/s²) with s = 0.15 eV, and counting both spins.", "known_error": "It wasn't checked against measurements. A measured Sommerfeld coefficient is larger than the bare one, by the electrons' coupling to vibrations and spins.", "at_the_fermi_level_per_ev_and_atom": 0.45}, "run_times": ["r²SCAN ground state and Kubo–Greenwood sums in our DFT code (100 atoms): 200 s on 16 vCPUs (AMD EPYC)."]}